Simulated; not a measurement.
{"material": "amorphous SiO₂/largely crystalline HfO₂ with an oxide layer of 75% Pm and 25% Lu", "family": "dipole layers between amorphous silica and largely crystalline hafnia", "design": {"dopant": "Pm", "codopant": "Lu", "share": 25}, "added_cations_1e14_per_cm2": {"Lu": 1.81, "Pm": 5.44}, "method": "Learned potentials made this structure. NEP89 quenched the two films, and PET-MAD relaxed them, and then, with every mass set to 25 u, melted the middle of the stack at 5000 K, held it at 3200 K for 4.5 ps, cooled it to 1400 K in 9 ps and then to 100 K, and relaxed it. r²SCAN in our DFT code at 500 eV (PAW, Γ point, dipole correction) then relaxed it for up to 12 steps, towards 0.12 eV/Å. Atoms tagged 0 stayed where the potentials put them, and those tagged 2 moved as one body. The undoped stacks' and crystalline oxides' values were calculated beforehand in our DFT code, with the same PAW files. A threshold shift is the vacuum step of a blank, which is the same stack with a layer of HfO₂, less this stack's. The learned potential is poor for open 4f shells, so it melted La in place of Pm, and only the DFT relaxation tells the two apart. There Pm is trivalent, with its 4f electrons held in the core, so their levels are left out of the gap.", "check_against_measurements": "This method missed its check: for six elements, differences between mean shifts were 0.32 V off, where 0.25 was allowed and predicting no change gives 0.44. That supports a large change's direction, and not its size. The other quantities are unchecked. No measured shift was compared for Lu. No measured shift was compared for Pm.", "limits": "There is no silicon channel, gate metal or fixed charge, and the layer was put at the interface by hand. The potentials have no explicit long-range electrostatics. PET-MAD's energies favour large dipoles more than r²SCAN's do, so it probably exaggerates differences between layers. The slab's free faces can set its gap. The melt's height is fixed by an assumed volume for each oxide, which the added thickness mostly repeats.", "note": "This is one small glass. Its step scatters from glass to glass by 0.6 to 1.2 V, depending on the layer, so only the mean of many is a prediction. A state's shares are as our DFT code divides it among the atoms, and another division would give other shares.", "caution": "Some of these results are doubtful; see the notes after them.", "zero_of_the_shifts": "The blank only adds HfO₂ to HfO₂, which should shift nothing, yet its vacuum step lies 0.26 ± 0.05 V from that of the stack with no layer, for an unknown cause. So the zero of these shifts is unsure by about that much, and those from the blank were mostly more negative than the measured ones.", "threshold_shift_of_all_cells_V": {"mean": -0.465, "standard_error": 0.071, "cells": 128, "mean_from_the_stack_with_no_layer": -0.201}, "r2SCAN": {"vacuum_step_hafnia_less_silica_eV": -0.694, "slab_gap_eV": 4.376, "highest_filled_state_shares": {"O": 0.95, "Si": 0.0, "Hf": 0.04, "Lu": 0.0, "Pm": 0.0}, "lowest_empty_state_shares": {"O": 0.56, "Si": 0.03, "Hf": 0.31, "Lu": 0.04, "Pm": 0.08}, "threshold_shift_V": -0.924, "largest_force_left_eV_per_angstrom": 0.087, "dopants": {"Lu": {"effective_coordination_number": 5.53, "oxygen_bond_angstrom": 2.211, "share_of_its_oxygens_on_Si": 0.4, "share_of_its_oxygens_on_Hf": 0.5}, "Pm": {"effective_coordination_number": 5.63, "oxygen_bond_angstrom": 2.39, "share_of_its_oxygens_on_Si": 0.52, "share_of_its_oxygens_on_Hf": 0.59}}, "Si_O_Si_bridges": 40, "oxygens_on_one_Si": 16, "O_O_bonds": 0}, "structure_from_the_learned_potentials": {"cell_angstrom": [10.5, 10.5, 29.0], "elements": "O O O O Si O Si O O O O O Si O O Si Si Si O Si Si O O O Si O Si O O Si O O O Si O O O O O Si Si O O Si O O O O O Si Si O O O O O O Si Si O Si O O O Si Si O O Si O O Si O O Hf Hf O O O O O O O O O Hf Hf O Hf O Hf Hf Hf Hf O O Hf O Hf O O O O O O O O Hf Hf O Hf Hf Hf O O O Hf O O O O O O Hf O Hf O O O O O O Hf Hf O O O Hf O O O O Hf Hf O O Lu Pm Pm O O O O Pm Lu O Pm Pm O O O O Pm O", "tags": "10110000110111101011100100001110110111110001000101110100000011100101001011211212112221121211122221221211121222221122222121121111121221211112221211111111111111111111", "positions_angstrom": [[6.842, 8.408, 12.116], [8.443, 6.073, 7.678], [5.244, 5.281, 12.935], [5.913, 0.901, 12.269], [9.724, 2.888, 8.16], [2.887, 0.908, 7.864], [4.263, 3.494, 6.832], [10.034, 6.24, 5.668], [0.769, 9.267, 9.942], [2.296, 10.152, 11.692], [4.219, 4.968, 6.165], [8.404, 10.244, 13.697], [3.328, 1.841, 9.155], [3.709, 5.53, 10.684], [9.792, 6.572, 10.164], [7.697, 0.242, 5.69], [1.575, 1.154, 11.621], [8.454, 5.959, 6.045], [6.726, 2.466, 10.418], [5.906, 5.034, 14.396], [4.011, 4.665, 12.052], [3.634, 6.554, 8.027], [2.22, 6.694, 5.863], [7.382, 5.574, 19.72], [1.938, 1.7, 6.778], [7.77, 4.581, 5.455], [6.352, 8.117, 5.949], [4.83, 7.526, 5.805], [7.872, 4.772, 9.994], [5.393, 1.923, 11.162], [8.634, 3.202, 12.093], [3.028, 2.708, 6.076], [8.918, 8.903, 8.907], [9.014, 5.557, 9.132], [8.655, 2.882, 6.972], [9.048, 2.26, 9.539], [4.73, 6.871, 17.919], [5.495, 7.228, 9.878], [2.08, 1.922, 10.244], [8.128, 3.26, 10.58], [7.491, 9.409, 8.332], [9.236, 10.458, 5.246], [0.541, 7.594, 7.763], [1.986, 8.77, 10.906], [6.641, 9.567, 5.217], [3.904, 3.24, 8.424], [10.012, 4.357, 8.794], [6.665, 9.599, 9.757], [6.643, 8.289, 7.532], [3.952, 6.758, 9.617], [10.163, 7.207, 11.632], [4.467, 3.16, 11.661], [7.672, 0.173, 7.324], [1.304, 7.58, 11.861], [0.144, 10.117, 7.531], [0.609, 8.67, 5.362], [5.844, 3.1, 6.661], [0.024, 8.908, 8.611], [0.727, 7.261, 6.163], [7.322, 1.73, 5.137], [3.832, 7.762, 16.771], [9.821, 6.331, 12.968], [2.91, 7.957, 9.895], [1.306, 0.767, 5.606], [0.179, 10.134, 5.9], [5.865, 8.518, 10.814], [0.671, 2.4, 7.579], [2.789, 4.639, 13.115], [3.73, 6.478, 6.429], [7.495, 7.1, 5.403], [4.542, 1.186, 9.979], [7.357, 3.101, 6.044], [7.726, 8.336, 15.766], [2.188, 1.694, 19.498], [7.448, 7.18, 23.435], [6.2, 3.751, 19.742], [10.281, 8.449, 15.151], [8.596, 1.93, 23.862], [4.933, 5.433, 20.187], [8.922, 3.681, 22.05], [1.662, 1.464, 15.69], [10.226, 8.922, 20.166], [3.346, 5.426, 23.86], [0.948, 3.677, 21.857], [0.909, 8.929, 23.815], [6.656, 6.878, 16.48], [8.988, 1.988, 17.508], [8.598, 8.928, 23.863], [1.059, 3.47, 19.682], [6.197, 3.682, 21.85], [0.6, 0.18, 19.749], [2.127, 3.237, 14.522], [9.005, 5.187, 18.562], [7.449, 3.68, 23.436], [3.352, 8.934, 23.859], [6.156, 8.931, 23.804], [4.788, 8.932, 22.329], [0.696, 4.516, 14.83], [10.04, 8.93, 22.34], [3.351, 1.93, 23.858], [2.768, 6.561, 16.381], [3.668, 3.68, 22.042], [3.5, 3.491, 15.972], [9.893, 0.178, 17.926], [2.282, 9.614, 19.677], [3.672, 7.181, 22.05], [0.006, 0.886, 11.878], [4.788, 1.932, 22.329], [7.451, 0.179, 23.436], [0.907, 1.932, 23.817], [10.039, 1.931, 22.342], [2.201, 3.679, 23.439], [3.893, 0.377, 19.528], [4.934, 8.96, 20.117], [8.921, 7.183, 22.044], [6.151, 5.431, 23.807], [2.201, 7.18, 23.44], [6.198, 7.179, 21.848], [0.95, 7.183, 21.856], [4.279, 0.903, 17.646], [3.671, 0.183, 22.042], [2.381, 4.776, 18.778], [4.576, 0.954, 15.076], [2.206, 0.18, 23.441], [9.454, 8.609, 11.884], [5.957, 7.191, 19.728], [10.317, 3.577, 18.056], [4.978, 8.234, 15.746], [5.282, 3.713, 17.894], [0.904, 5.434, 23.808], [8.041, 5.442, 16.808], [8.594, 5.433, 23.859], [4.785, 5.43, 22.331], [3.74, 4.908, 17.349], [6.155, 1.933, 23.803], [4.995, 1.998, 20.202], [10.407, 5.251, 20.17], [5.498, 2.25, 16.351], [7.232, 7.814, 18.268], [8.924, 0.18, 22.05], [0.95, 0.179, 21.86], [6.199, 0.179, 21.85], [3.045, 0.131, 16.081], [10.035, 5.433, 22.335], [2.624, 9.37, 14.585], [10.125, 6.914, 18.039], [9.141, 8.626, 17.34], [1.364, 6.976, 14.443], [8.3, 0.19, 11.524], [1.982, 1.907, 13.005], [7.211, 6.046, 14.374], [10.183, 1.95, 20.222], [4.515, 9.01, 11.493], [4.985, 9.642, 13.574], [8.367, 8.037, 13.748], [6.346, 3.506, 14.791], [0.016, 0.28, 14.341], [8.921, 4.116, 14.297], [2.945, 8.964, 17.333], [7.131, 1.447, 16.967], [5.139, 5.578, 15.719], [7.914, 3.238, 18.835], [1.384, 7.262, 19.541], [9.401, 2.205, 15.579]]}, "structure_after_r2SCAN": {"cell_angstrom": [10.5, 10.5, 29.0], "elements": "O O O O Si O Si O O O O O Si O O Si Si Si O Si Si O O O Si O Si O O Si O O O Si O O O O O Si Si O O Si O O O O O Si Si O O O O O O Si Si O Si O O O Si Si O O Si O O Si O O Hf Hf O O O O O O O O O Hf Hf O Hf O Hf Hf Hf Hf O O Hf O Hf O O O O O O O O Hf Hf O Hf Hf Hf O O O Hf O O O O O O Hf O Hf O O O O O O Hf Hf O O O Hf O O O O Hf Hf O O Lu Pm Pm O O O O Pm Lu O Pm Pm O O O O Pm O", "tags": "10110000110111101011100100001110110111110001000101110100000011100101001011211212112221121211122221221211121222221122222121121111121221211112221211111111111111111111", "positions_angstrom": [[6.752, 8.582, 12.065], [8.443, 6.073, 7.678], [5.234, 5.417, 12.648], [5.997, 0.958, 12.116], [9.724, 2.888, 8.16], [2.887, 0.908, 7.864], [4.263, 3.494, 6.832], [10.034, 6.24, 5.668], [0.841, 9.315, 9.885], [2.312, 10.367, 11.584], [4.219, 4.968, 6.165], [8.379, 10.4, 13.5], [3.311, 1.868, 9.135], [3.623, 5.523, 10.549], [9.931, 6.614, 10.085], [7.697, 0.242, 5.69], [1.48, 1.294, 11.502], [8.454, 5.959, 6.045], [6.689, 2.631, 10.335], [5.973, 5.204, 14.062], [3.966, 4.703, 11.916], [3.634, 6.554, 8.027], [2.22, 6.694, 5.863], [7.492, 5.741, 19.271], [1.938, 1.7, 6.778], [7.77, 4.581, 5.455], [6.352, 8.117, 5.949], [4.83, 7.526, 5.805], [7.91, 4.886, 10.002], [5.396, 1.999, 11.075], [8.652, 3.305, 12.048], [3.028, 2.708, 6.076], [8.914, 8.9, 8.894], [9.069, 5.602, 9.118], [8.655, 2.882, 6.972], [9.007, 2.289, 9.531], [4.909, 7.081, 17.513], [5.465, 7.275, 9.884], [2.037, 2.057, 10.156], [8.12, 3.355, 10.552], [7.491, 9.409, 8.332], [9.236, 10.458, 5.246], [0.541, 7.594, 7.763], [2.126, 8.927, 10.856], [6.641, 9.567, 5.217], [3.904, 3.24, 8.424], [10.012, 4.357, 8.794], [6.635, 9.658, 9.721], [6.643, 8.289, 7.532], [3.929, 6.795, 9.586], [10.256, 7.365, 11.508], [4.415, 3.173, 11.61], [7.672, 0.173, 7.324], [1.37, 7.787, 11.852], [0.144, 10.117, 7.531], [0.609, 8.67, 5.362], [5.844, 3.1, 6.661], [0.024, 8.908, 8.611], [0.727, 7.261, 6.163], [7.322, 1.73, 5.137], [4.017, 7.988, 16.374], [9.898, 6.529, 12.865], [2.894, 8.006, 9.796], [1.306, 0.767, 5.606], [0.179, 10.134, 5.9], [5.779, 8.606, 10.766], [0.671, 2.4, 7.579], [2.767, 4.723, 12.982], [3.73, 6.478, 6.429], [7.495, 7.1, 5.403], [4.53, 1.208, 9.94], [7.357, 3.101, 6.044], [7.857, 8.5, 15.504], [2.293, 1.892, 19.04], [7.561, 7.392, 22.964], [6.319, 3.941, 19.295], [10.395, 8.808, 14.92], [8.708, 2.142, 23.392], [5.045, 5.625, 19.721], [9.035, 3.893, 21.579], [1.646, 1.606, 15.489], [10.298, 9.123, 19.647], [3.458, 5.638, 23.389], [1.061, 3.889, 21.386], [1.022, 9.141, 23.344], [6.801, 7.02, 16.146], [9.1, 2.218, 17.118], [8.71, 9.14, 23.392], [1.197, 3.676, 19.239], [6.309, 3.894, 21.379], [0.718, 0.393, 19.286], [1.982, 3.459, 14.401], [9.148, 5.389, 18.139], [7.561, 3.892, 22.965], [3.464, 9.145, 23.388], [6.268, 9.143, 23.333], [4.9, 9.144, 21.858], [0.688, 4.881, 14.702], [10.152, 9.142, 21.87], [3.463, 2.142, 23.388], [2.902, 6.827, 16.032], [3.78, 3.892, 21.571], [3.481, 3.702, 15.695], [10.016, 0.429, 17.476], [2.364, 9.78, 19.266], [3.784, 7.392, 21.579], [-0.072, 0.917, 11.694], [4.9, 2.144, 21.858], [7.564, 0.39, 22.965], [1.019, 2.143, 23.346], [10.152, 2.143, 21.871], [2.314, 3.89, 22.969], [4.015, 0.526, 19.097], [5.057, 9.166, 19.665], [9.033, 7.395, 21.574], [6.263, 5.643, 23.336], [2.314, 7.392, 22.969], [6.31, 7.39, 21.377], [1.062, 7.395, 21.385], [4.402, 1.134, 17.242], [3.783, 0.395, 21.572], [2.461, 5.084, 18.42], [4.589, 1.179, 14.695], [2.318, 0.391, 22.97], [9.411, 8.707, 11.62], [6.089, 7.381, 19.305], [10.453, 3.801, 17.626], [5.201, 8.378, 15.349], [5.407, 3.917, 17.466], [1.016, 5.646, 23.337], [8.225, 5.559, 16.332], [8.706, 5.645, 23.388], [4.897, 5.641, 21.86], [3.853, 5.131, 17.009], [6.268, 2.145, 23.332], [5.098, 2.183, 19.746], [10.515, 5.487, 19.729], [5.592, 2.441, 15.964], [7.431, 7.945, 17.918], [9.036, 0.392, 21.579], [1.062, 0.391, 21.389], [6.311, 0.391, 21.379], [3.107, 0.35, 15.755], [10.148, 5.645, 21.864], [2.835, 9.447, 14.354], [10.301, 7.094, 17.574], [9.294, 8.858, 17.029], [1.363, 7.242, 14.305], [8.251, 0.28, 11.38], [1.734, 2.106, 12.885], [7.261, 6.231, 14.006], [10.293, 2.166, 19.755], [4.382, 9.052, 11.424], [5.046, 9.798, 13.43], [8.404, 8.216, 13.506], [6.45, 3.693, 14.44], [-0.069, 0.578, 14.108], [8.972, 4.45, 14.086], [3.251, 9.212, 17.044], [7.245, 1.666, 16.544], [5.234, 5.741, 15.393], [8.049, 3.447, 18.42], [1.43, 7.459, 19.115], [9.519, 2.483, 15.184]]}, "notes_on_the_results": {"known_limit": "Where our DFT code holds a lanthanide's 4f shell in the core, it uses pslibrary's PAW files with an added f projector. That projector was set by agreement with VASP, so a repeat in VASP isn't wholly independent. "}, "run_times": ["melt and quench of 2 cells with the learned potential PET-MAD, 64 runs (164 atoms): 3,929 to 6,379 s each on 4 vCPUs (AMD EPYC).", "r²SCAN relaxation in our DFT code, 128 runs (164 atoms): 197 to 1,053 s each on 16 vCPUs (AMD EPYC, Intel Xeon).", "HSE06 single point in our DFT code, 4 runs (164 atoms): 778 to 956 s each on 16 vCPUs (AMD EPYC, Intel Xeon)."]}